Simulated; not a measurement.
{"formula": "Bi5Cu2O12", "space_group": "C2/m", "property": "magnetic moments under pressure", "method": {"name": "r²SCAN, from cells of slightly less and more volume with the shape and atoms relaxed, at 0 K", "program": "dft", "known_error": "In our tests of r²SCAN on three strongly magnetic metals, the net moment's fall with pressure was within 12% of the measured one in two of them, but three times too small in YFe₂, and in 29 crystals whose d ln m/d ln V was 1 or more, another meta-GGA found no magnetic order in half, and typically differed by a factor of two in the rest."}, "notes": ["The values leave out spin–orbit coupling.", "The remaining notes are on the crystal's structure and ground state.", "r²SCAN binds monovalent Cu in oxides too weakly against divalent Cu and the metal, by about 0.1 eV for each Cu atom in our test against measurement. So it makes Cu₂O unstable against CuO and Cu, though the real one is stable.", "Without a U, r²SCAN can turn an insulating oxide or halide with moments into a metal.", "r²SCAN can give a metal moments that are too large, or that the real one lacks, and can choose the wrong order."], "structure": {"cell": {"a": 12.518, "b": 6.038, "c": 7.056, "beta": 107.5}, "sites": [["Bi", "2a", 0, 0, 0], ["Bi", "4i", 0.3139, 0, 0.6587], ["Bi", "4i", 0.3161, 0, 0.1503], ["Cu", "4h", 0, 0.2401, 0.5], ["O", "4i", 0.0011, 0, 0.6924], ["O", "4i", 0.5007, 0, 0.6856], ["O", "8j", 0.1314, 0.2384, 0.0696], ["O", "8j", 0.1645, 0.2676, 0.5869]], "relaxed_in": "r²SCAN", "starting_structure": "a calculated one from the Alexandria database"}, "values": {"log_moment_slope_with_log_volume": 0.12, "hydrostatic_bulk_modulus_GPa": 134}, "ground_state": {"method": "r²SCAN", "program": "dft", "energy_above_hull_meV_per_atom": 84, "magnetic_order": "ferromagnetic"}, "notes_on_the_results": {"notes": ["With 2% less and more volume (steps of 0.02 in ln V), and the shape and atoms relaxed, in the same magnetic order, the pressure changes by +2.85 and −2.53 GPa, which is a bulk modulus of 134 GPa. Each 1% of volume changes a by 0.28%, b by 0.29% and c by 0.37%, and the angles too.", "The integral of the spin density's size, which is 0.28 μB per atom, changes by −0.25% when squeezed and by +0.24% when stretched, so d ln m/d ln V is 0.12. The net moment changes by −0.001 and 0.000 μB per formula unit."]}, "run_times": {"this_property": ["r²SCAN relaxation in a fixed cell, 7 runs (19 atoms, 336 k-points, spin-polarised): from 68 s (4 steps) to 2.1 min (7 steps) on 16 vCPUs (AMD EPYC), summing to 12 min."]}}